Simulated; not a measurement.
{"formula": "Y4InC2S", "space_group": "P-6m2", "property": "plasma frequency and Fermi velocity", "method": {"name": "r²SCAN", "program": "The DFT code and BoltzTraP2 26.3.1", "known_error": "In our tests on 28 metals, its plasma frequencies missed the measured ones by 13% in the median and were mostly too high, most of all in the magnets Fe and FeSn, at 1.7 and 2.6 times the measured."}, "notes": ["BoltzTraP2 interpolated the bands from 600 irreducible k-points. The sums over the Fermi surface are at 300 K, without spin–orbit coupling. The plasma frequency is Drude's, unscreened. All electrons are taken to have one mean free path λ, which isn't calculated. Correlations that make electrons heavier are left out."], "caution": "Some of these results are doubtful; see the notes after them.", "structure": {"cell": {"a": 3.666, "c": 14.577}, "sites": [["Y", "2g", 0, 0, 0.3703], ["Y", "2h", "1/3", "2/3", 0.1857], ["In", "1a", 0, 0, 0], ["C", "2i", "2/3", "1/3", 0.2773], ["S", "1d", "1/3", "2/3", 0.5]], "relaxed_in": "r²SCAN", "starting_structure": "a calculated one from the Open Quantum Materials Database"}, "values": {"plasma_frequency_eV": 2.66, "rms_fermi_velocity_1e5_m_per_s": 3.72, "resistivity_times_mean_free_path_1e-16_ohm_m2": 45.6, "lowest_plasma_frequency_eV": 0.18, "highest_plasma_frequency_eV": 3.26, "resistivity_times_mean_free_path_along_best_axis_1e-16_ohm_m2": 30.7, "resistivity_times_mean_free_path_along_worst_axis_1e-16_ohm_m2": null}, "ground_state": {"method": "r²SCAN", "program": "dft", "energy_above_hull_meV_per_atom": 65, "magnetic_order": "none"}, "notes_on_the_results": {"notes": ["The plasma frequency is 3.26 eV in the ab plane and 0.18 along c, with a root mean square of 2.66. On their own k-mesh, these sums have 0.42 states per eV and atom at the Fermi level.", "The resistivity times λ is 30.7 × 10⁻¹⁶ Ω m² in the ab plane and 1400 along c, with a harmonic mean of 45.6. A product of over 999 isn't given as a value, since it is only rough, and the k-mesh's noise can make it far too low.", "A plasma frequency under 0.2 eV may be mostly the k-mesh's noise."]}, "run_times": {"this_property": ["r²SCAN single point with band energies, 2 runs (8 atoms, 363 k-points): 16 s (bands at 63 k-points) and 20 s (bands at 111 k-points) on 4 vCPUs (AMD EPYC).", "r²SCAN single point with band energies, 5 runs (8 atoms, 363 k-points): from 10 s (bands at 260 k-points) to 15 s (bands at 600 k-points) on 16 vCPUs (AMD EPYC), summing to 61 s.", "BoltzTraP2, band interpolation and Boltzmann transport, 4 runs (8 atoms): from 6 s (3 bands, 63 irreducible k-points) to 9 s (4 bands, 600 irreducible k-points) on 4 vCPUs (AMD EPYC), summing to 29 s.", "Together these used 21 vCPU-minutes."]}}